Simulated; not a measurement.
{"formula": "LaRu2GeAs", "space_group": "I4mm", "property": "electric field gradients and quadrupole couplings", "method": {"name": "r²SCAN", "program": "dft", "known_error": "In our tests on 74 crystals, 83 quadrupole couplings of various elements lay typically 10% from the measured ones, and within 25% four times in five, though small ones can be far off."}, "notes": ["The gradients are for atoms at rest. Vzz is the tensor's principal value of largest size. A coupling is the size of eQVzz/h, for the isotope's tabulated quadrupole moment Q (Stone, IAEA, INDC(NDS)-0833, 2021)."], "caution": "Some of these results are doubtful; see the notes after them.", "values": {"sites": {"La": {"Vzz_1e21_V_per_m2": -11.4, "asymmetry": 0.0, "isotope": "139La", "quadrupole_coupling_size_MHz": 56.6, "highest_NQR_line_MHz": 12.1}, "Ru": {"Vzz_1e21_V_per_m2": 1.2, "asymmetry": 0.83, "isotope": "101Ru", "quadrupole_coupling_size_MHz": 13.4, "highest_NQR_line_MHz": 3.64}, "Ge": {"Vzz_1e21_V_per_m2": 10.2, "asymmetry": 0.0, "isotope": "73Ge", "quadrupole_coupling_size_MHz": 48.3, "highest_NQR_line_MHz": 8.05}, "As": {"Vzz_1e21_V_per_m2": 7.97, "asymmetry": 0.0, "Vzz_axis": "along c", "isotope": "75As", "quadrupole_coupling_size_MHz": 59.9, "highest_NQR_line_MHz": 30.0}}}, "structure": {"cell": {"a": 4.259, "c": 10.324}, "sites": [["La", "2a", 0, 0, 0], ["Ru", "4b", 0, 0.5, 0.2472], ["Ge", "2a", 0, 0, 0.3626], ["As", "2a", 0, 0, 0.6337]], "relaxed_in": "r²SCAN", "starting_structure": "a calculated one from the Open Quantum Materials Database"}, "ground_state": {"method": "r²SCAN", "program": "dft", "energy_above_hull_meV_per_atom": 15, "magnetic_order": "none"}, "notes_on_the_results": {"notes": ["By Löwdin's projections, As's p orbital along the axis of Vzz holds 1.11 electrons, and the two across it 1.19 each on average. These counts move charge from anions to cations, so they compare only between sites with like neighbours, and to about 0.03 electron. In our tests an imbalance of under 0.2 electron followed the gradient poorly.", "At La, Ru and Ge, a coarser mesh of k-points may change the gradient by up to a quarter, or by 0.04 × 10²¹ V/m² where it is small.", "Where the asymmetry is near 1, Vzz's sign and axis say little."]}, "run_times": {"this_property": ["r²SCAN single point with electric field gradients, 2 runs (5 atoms): 28 s (2,025 k-points) and 59 s (4,608 k-points) on 4 vCPUs (AMD EPYC).", "r²SCAN single point (5 atoms, 972 k-points): 27 s on 4 vCPUs (AMD EPYC).", "Together these used 7.6 vCPU-minutes."]}}